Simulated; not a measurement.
{"property": "formation energy and charge levels of a defect in a 2D semiconductor or insulator", "host": "monolayer MoTe₂ (2H)", "formula": "MoTe2", "defect": "P on a site of Te beside a vacancy on a site of Te in the same plane of atoms", "symbol": "P_Te–v_Te", "series": ["Atoms on a site of Te, beside a vacancy on a site of Te in the same plane of atoms, in monolayer MoTe₂, with what is put in changing", "Monolayers with P on the site of an anion beside a vacancy on the site of an anion in the same plane of atoms, with the host changing"], "method": "Plane-wave PAW DFT in our DFT code, on a free-standing monolayer that repeats only in its plane, with no symmetry and no vibrations. r²SCAN+rVV10 made 94 rough relaxations in a cell of 36 sites at one k-point, from different sites, remade bonds, random moves and net spins, and from the lowest neutral shapes among 120 relaxations in a learned potential. The search had no starts from the learned potential PET-MAD. In 3,051 other cases its starts gave a neutral form over 0.1 eV (4% of a typical gap) below the other first starts' in 1.0%, and such a form of another defect in 2.4%. That test covered only neutral states. r²SCAN+rVV10 relaxed the lowest few at each charge in the main cell of 108 sites at Γ, and HSE06, which has no dispersion here, relaxed the lowest few of those, and each charge's shape at the next. r²SCAN+rVV10 also tried HSE06's lowest. rev-vdW-DF2 relaxed only r²SCAN+rVV10's lowest, or failing that HSE06's. Each of these three functionals has its own lattice, which is held. Forces were brought under 0.025 eV/Å. The charges from −2 to +2 were tried. The screened hybrid is a single point on HSE06's structure. It is r²SCAN with a share of exact exchange that follows the sheet's calculated screening, from 5% at short range to 100% at long range. Spin–orbit coupling is only in the values that name it, which are single points with any moment along the normal. Each listed charge's lowest state in the main cell was tested by our DFT code's search for lower electronic states. A charged cell is corrected to a lone defect by our own form of the dielectric-slab correction (after Komsa and others, Phys. Rev. X 4, 031044), with r²SCAN+rVV10's static polarisabilities and the far atoms' potentials.", "lab_check_and_known_error": "This kind missed its lab check for levels, sites and ionisation energies, and passed it for the type of doping. The levels were measured by tunnelling in Mo and W dichalcogenides on substrates, while these sheets are free, and are themselves uncertain by 0.1 to 0.35 eV. With spin–orbit shifts added, HSE06's one-electron levels missed 21 measured depths by 0.30 eV on average (14% of the gap, against a mark of 10%), mostly by being shallower, and ordered 87% of clearly different pairs rightly. Its charge transition levels missed 12 by 0.29 eV (15%), the screened hybrid's by 0.27 (14%), and both ordered only 55% rightly. HSE06 had the measured type of doping in 24 of 26 cases, and the site, shape or spin in 10 of 14, some of them measured on thicker crystals, and two hosts' ionisation energies missed by 3% on average. Before doubtful measurements were set aside those were 25 of 29, 10 of 15 and, for three hosts, 6%. No formation energy was checked against a measurement. In r²SCAN+rVV10, and mostly in Mo and W dichalcogenides, a cell about twice as large moved formation energies and levels by 0.02 eV on average (under 1% of the mean energy or gap), though a shallow carrier's can move by 0.2. In that functional VASP repeated 49 formation energies to 0.02 eV on average (0.7% of their mean size), and 99 levels to under 0.01 eV (0.3% of the gap). In 59 cases from across this kind, a search with three times the starts found an HSE06 state that was over 0.1 eV lower (4% of a typical gap) at 10 of 195 charges, by up to 0.85 eV, though at none in a Mo or W dichalcogenide.", "definitions": "A defect counts as named while its guests stay near their sites and no other atom leaves its own by most of a bond. Other defects of the same atoms, such as swaps, weren't searched in full. Charge transition levels are thermodynamic, between the lowest shapes and spins found at each charge, and include the weakly screened energy of charging a sheet in vacuum. Of the band gaps, only the screened hybrid's and G₀W₀'s have that energy too, so a level just beyond another method's edge (a negative depth) can be inside a free sheet's gap. The screened hybrid's depths can be a few tenths of an eV too large, as its gap is mostly wider than G₀W₀'s and lacks spin–orbit coupling. A substrate or a dielectric would narrow the gap, and make donors and acceptors shallower. A carrier spreads over the cell if its mean weight on the outer half of the atoms is over 60% of that on all. A charge that is only such a carrier isn't counted, and a method that doesn't hold a charge has no value for its levels. A defect that is positive at mid-gap acts as a donor, and one that is negative as an acceptor, while a neutral one may still be a deep trap. There two charges are given where a level lies within 0.1 eV, and a neutral defect's spread carrier counts as given up. The screening length is 2π times the in-plane polarisability. One-electron levels are Kohn–Sham eigenvalues above that method's valence band, aligned by the far atoms with no charge correction. They're among the ten bands on either side of the last filled one, less those that spread over the cell. Without spin or spin–orbit coupling each holds two electrons. HSE06's solid reservoirs have r²SCAN+rVV10's cells, which are scaled to its own minimum unless they hold layers, chains or molecules. In a limit that is rich in one of the host's elements, the monolayer sets the other's, and no further compound is considered. A method in which the monolayer is unstable against its elements has no such limits. Heights count from the bent sheet, and nearest atoms are in Å from the defect's middle, with z along the normal. Moments are Hirshfeld's. A small v is a vacancy.", "notes": ["P_Te–v_Te(-2) has opposed moments in HSE06, which favours them, so it may be a broken-symmetry stand-in for the true spin state. Its largest moment is 1.1 μB there, and 0.8 in r²SCAN+rVV10.", "In r²SCAN+rVV10 the level to the charge +2 lies well inside the valence band, and isn't listed.", "In HSE06 the charge +1 is stable over less than 0.15 eV, which is within the method's error."], "host_values": {"lattice_constants_Å": {"HSE06": [3.512], "r²SCAN+rVV10": [3.54], "rev-vdW-DF2": [3.538]}, "bonds_in_HSE06_Å": {"Mo–Te": [2.7]}, "band_gap_eV": {"HSE06": 1.57, "screened hybrid": 1.9, "r²SCAN+rVV10": 1.17, "rev-vdW-DF2": 1.11, "r²SCAN+rVV10 with spin–orbit coupling": 1.04, "G₀W₀ from r²SCAN, on HSE06's structure": 1.67}, "valence_band_from_the_vacuum_eV": {"HSE06": -5.22, "screened hybrid": -5.4, "r²SCAN+rVV10": -5.08, "rev-vdW-DF2": -5.08, "r²SCAN+rVV10 with spin–orbit coupling": -4.95}, "static_screening_length_in_r²SCAN+rVV10_Å": 67.6, "carriers_trapped_by_the_perfect_sheet": {"about": "In the same cells and methods, the sheet with no defect was searched for a pair of holes or of electrons that traps itself, from joined atoms and broken bonds, and in HSE06 for a single carrier, from a few distortions. A positive depth means that they are lower trapped than in the band, and a negative one that the state is metastable. No barrier to trapping was calculated, and none of this was checked against a measurement.", "states": [{"carriers": "an electron", "structure_in_HSE06": "No bond is made or broken. The largest moment is 0.78 μB, on Mo.", "transition": "(0/-1)", "below_the_conduction_band_eV": {"HSE06": -0.06, "screened hybrid": 0.02}}, {"carriers": "two electrons", "structure_in_HSE06": "No bond is made or broken. The largest moment is 0.80 μB, on Mo.", "transition": "(0/-2)", "below_the_conduction_band_eV": {"HSE06": -0.33, "screened hybrid": -0.24}}]}, "formation_energy_eV_per_formula_unit": {"HSE06": -1.0, "r²SCAN+rVV10": -0.66, "rev-vdW-DF2": -0.53}}, "formation_energy_when_neutral_eV": {"from black P and solid Te (P3_121)": {"HSE06": 3.23, "r²SCAN+rVV10": 3.12, "rev-vdW-DF2": 2.88}, "on the two limits": "They are lower bounds, since a guest's own compounds with the host's elements may form first, which can raise them by several eV.", "Mo-rich, with P from black P": {"HSE06": 2.23, "r²SCAN+rVV10": 2.46, "rev-vdW-DF2": 2.34}, "Te-rich, with P from black P": {"HSE06": 3.23, "r²SCAN+rVV10": 3.12, "rev-vdW-DF2": 2.88}}, "energy_to_part_it_into_its_two_neutral_defects_eV": {"HSE06": 0.08, "r²SCAN+rVV10": 0.08, "rev-vdW-DF2": 0.09}, "charge_with_the_Fermi_level_at_mid_gap": {"HSE06": "0 or -1", "screened hybrid": "0 or -1", "r²SCAN+rVV10": "0 or -1", "rev-vdW-DF2": "0 or -1"}, "charges_stable_within_the_gap": {"HSE06": [1, 0, -1], "screened hybrid": [1, 0, -1]}, "charge_transition_levels": [{"transition": "(+1/0)", "from_the_vacuum_eV": {"HSE06": -5.2, "screened hybrid": -5.2, "r²SCAN+rVV10": -5.2, "rev-vdW-DF2": -5.19, "r²SCAN+rVV10 with spin–orbit coupling": -5.19}, "above_the_valence_band_eV": {"HSE06": 0.01, "screened hybrid": 0.2, "r²SCAN+rVV10": -0.13, "rev-vdW-DF2": -0.11, "r²SCAN+rVV10 with spin–orbit coupling": -0.24}, "below_the_conduction_band_eV": {"HSE06": 1.56, "screened hybrid": 1.7, "r²SCAN+rVV10": 1.3, "rev-vdW-DF2": 1.22, "r²SCAN+rVV10 with spin–orbit coupling": 1.28}}, {"transition": "(0/-1)", "from_the_vacuum_eV": {"HSE06": -4.51, "screened hybrid": -4.5, "r²SCAN+rVV10": -4.53, "rev-vdW-DF2": -4.59, "r²SCAN+rVV10 with spin–orbit coupling": -4.5}, "above_the_valence_band_eV": {"HSE06": 0.71, "screened hybrid": 0.9, "r²SCAN+rVV10": 0.55, "rev-vdW-DF2": 0.49, "r²SCAN+rVV10 with spin–orbit coupling": 0.44}, "below_the_conduction_band_eV": {"HSE06": 0.86, "screened hybrid": 1.0, "r²SCAN+rVV10": 0.62, "rev-vdW-DF2": 0.61, "r²SCAN+rVV10 with spin–orbit coupling": 0.6}}, {"transition": "(-1/-2)", "from_the_vacuum_eV": {"HSE06": -3.53, "screened hybrid": -3.42, "r²SCAN+rVV10": -3.45, "rev-vdW-DF2": -3.36, "r²SCAN+rVV10 with spin–orbit coupling": -3.43}, "above_the_valence_band_eV": {"HSE06": 1.69, "screened hybrid": 1.98, "r²SCAN+rVV10": 1.63, "rev-vdW-DF2": 1.72, "r²SCAN+rVV10 with spin–orbit coupling": 1.52}, "below_the_conduction_band_eV": {"HSE06": -0.12, "screened hybrid": -0.08, "r²SCAN+rVV10": -0.46, "rev-vdW-DF2": -0.61, "r²SCAN+rVV10 with spin–orbit coupling": -0.48}, "notes_on_the_results": {"caution": ["In HSE06 and the screened hybrid the perfect sheet's own level for trapped electrons is deeper than this one or within 0.2 eV of it, so in this step the defect holds them little better, if at all."]}}], "agreement_of_the_methods": "HSE06, r²SCAN+rVV10 and rev-vdW-DF2 agree on the sign of the formation energy from the elements, and span 0.35 eV, or 11% of the largest. HSE06, screened hybrid, r²SCAN+rVV10 and rev-vdW-DF2 agree on its charge at mid-gap, though a level lies close to there. From the vacuum, the 4 functionals' (+1/0) levels span 0.01 eV, or 1% of HSE06's gap. From the vacuum, the 4 functionals' (0/-1) levels span 0.09 eV, or 6% of HSE06's gap. From the vacuum, the 4 functionals' (-1/-2) levels span 0.17 eV, or 11% of HSE06's gap.", "states": [{"charge": 1, "method": "HSE06", "net_spin_μB": 0, "structure": "One P lies 0.92 Å inwards and 0.12 Å sideways from a site of Te, with 3 Mo at 2.34 Å and 1 Te at 2.68 Å. A site of Te is empty, and around it Mo–Mo is 3.16 (×2) and 3.22 Å, against 3.51 Å in the perfect sheet. The two sites are 3.52 Å apart, in one plane of atoms. Of the host's atoms, these have drawn together: Mo–Mo from 3.51 to 3.16 Å. The sheet bends by 0.2 Å across the cell.", "Bader_charges_e": ["P -0.49"], "one_electron_levels_in_the_gap_eV": {"HSE06": ["0.83: empty, 46% on Mo, 31% on Te, 23% on P", "1.18: empty, 72% on Mo, 26% on Te", "1.39: empty, 71% on Mo, 25% on Te", "1.51: empty, 77% on Mo, 21% on Te"], "r²SCAN+rVV10 with spin–orbit coupling": ["0.31 (×2): empty", "0.71 (×2): empty", "0.88 (×2): empty"]}, "charge_correction_eV": 0.65, "nearest_atoms": ["P 0.82 -1.50 0.74", "Mo 2.70 -0.48 -0.19", "Mo 0.92 -3.67 -0.11", "Mo -0.91 -0.29 -0.28", "Te 0.90 -1.56 -1.93", "Mo 0.74 2.41 -0.22", "Mo -2.47 2.45 -0.22", "Te -2.40 -1.36 1.69", "Te 2.44 1.45 1.66", "Te 0.85 4.39 1.65", "Te -4.18 1.52 1.67", "Te -2.52 4.41 1.66", "Te 4.34 -1.52 1.71", "Te -0.81 -4.52 1.76", "Te 2.68 -4.57 1.73", "Mo -2.49 -3.47 -0.07", "Te -0.87 1.57 -2.18"], "next_states_found": [{"higher_by_eV": {"HSE06": 0.15}, "net_spin_μB": 0, "structure": "One Te lies 0.07 Å along the normal and 1.26 Å sideways from a site of Mo, with 3 Mo at 2.54, 2.58 and 2.81 Å. From it, that site's other neighbours are 4 Te at 3.53, 3.55 (×2) and 3.57 Å. One Mo lies in the sheet's middle plane, in a hollow, with 2 Mo at 2.64 Å and 7 Te at 2.71 (×4), 2.81 and 2.89 (×2) Å. One P lies 0.28 Å inwards from a site of Te, with 3 Mo at 2.32, 2.46 and 2.48 Å. A site of Te is empty, and around it Mo–Mo is 3.07 Å, against 3.51 Å in the perfect sheet. A site of Te is empty, and around it Mo–Mo is 3.07 Å, against 3.51 Å in the perfect sheet. Of the host's atoms, these have drawn together: Mo–Mo from 3.51 to 3.05 Å, Mo–Mo from 3.51 to 3.07 Å and Mo–Mo from 3.51 to 3.15 Å."}]}, {"charge": 0, "method": "HSE06", "net_spin_μB": 1, "structure": "One P lies 0.56 Å inwards and 0.13 Å sideways from a site of Te, with 3 Mo at 2.36 (×2) and 2.40 Å. A site of Te is empty, and around it Mo–Mo is 3.21 (×2) and 3.29 Å, against 3.51 Å in the perfect sheet. The two sites are 3.51 Å apart, in one plane of atoms.", "largest_moments_μB": ["Mo 0.34", "P 0.32", "Mo 0.21", "Mo -0.12", "Mo 0.08", "Mo 0.06", "Te 0.06"], "Bader_charges_e": ["P -0.57"], "one_electron_levels_in_the_gap_eV": {"HSE06": ["1.29: up, empty, 73% on Mo, 25% on Te", "1.44: up, empty, 71% on Mo, 27% on Te", "0.75: down, empty, 49% on Mo, 28% on Te, 22% on P", "1.40: down, empty, 71% on Mo, 26% on Te", "1.50: down, empty, 70% on Mo, 27% on Te"], "r²SCAN+rVV10 with spin–orbit coupling": ["0.31: empty", "0.82: empty", "0.91 (×2): empty", "0.96: empty"]}, "nearest_atoms": ["P 0.84 -1.47 1.11", "Mo -0.78 -0.41 -0.24", "Mo 2.59 -0.55 -0.19", "Mo 0.91 -3.53 -0.11", "Mo 0.76 2.40 -0.20", "Mo -2.45 2.42 -0.19", "Te 0.89 -1.58 -2.02", "Te 2.44 1.40 1.66", "Te -2.43 -1.43 1.66", "Te -4.18 1.49 1.69", "Te 0.84 4.37 1.67", "Te -2.52 4.39 1.68", "Te 4.31 -1.54 1.68", "Te -0.81 -4.53 1.73", "Te 2.64 -4.55 1.72", "Te -0.85 1.49 -2.12", "Mo -2.56 -3.55 -0.06"]}, {"charge": -1, "method": "HSE06", "net_spin_μB": 0, "structure": "One P lies 0.40 Å inwards and 0.12 Å sideways from a site of Te, with 3 Mo at 2.41 (×2) and 2.45 Å. A site of Te is empty, and around it Mo–Mo is 3.19, 3.26 and 3.36 Å, against 3.51 Å in the perfect sheet. The two sites are 3.51 Å apart, in one plane of atoms. The sheet bends by 0.1 Å across the cell.", "Bader_charges_e": ["P -0.62"], "one_electron_levels_in_the_gap_eV": {"HSE06": ["0.19: filled, 55% on Mo, 27% on Te, 18% on P", "1.46: empty, 69% on Mo, 26% on Te", "1.50: empty, 76% on Mo, 24% on Te"], "r²SCAN+rVV10 with spin–orbit coupling": ["0.10 (×2): filled", "0.95 (×2): empty", "0.99 (×2): empty"]}, "charge_correction_eV": 0.66, "nearest_atoms": ["P 0.85 -1.47 1.26", "Mo -0.74 -0.49 -0.25", "Mo 2.54 -0.57 -0.20", "Mo 0.89 -3.48 -0.14", "Mo -2.43 2.42 -0.18", "Mo 0.75 2.41 -0.20", "Te -2.42 -1.43 1.64", "Te 2.44 1.39 1.64", "Te 0.88 -1.58 -2.08", "Te -4.18 1.48 1.68", "Te 0.83 4.36 1.67", "Te -2.52 4.38 1.69", "Te 4.27 -1.53 1.67", "Te -0.80 -4.51 1.72", "Te 2.61 -4.52 1.70", "Te -0.85 1.46 -2.10"], "next_states_found": [{"higher_by_eV": {"HSE06": 0.26}, "net_spin_μB": 2, "structure": "One P lies 0.39 Å inwards and 0.05 Å sideways from a site of Te, with 3 Mo at 2.36 and 2.41 (×2) Å. A site of Te is empty, and around it Mo–Mo is 3.58 and 3.69 (×2) Å, against 3.51 Å in the perfect sheet. The two sites are 3.51 Å apart, in one plane of atoms."}]}, {"charge": -2, "method": "HSE06", "net_spin_μB": 1, "structure": "One P lies 0.38 Å inwards and 0.08 Å sideways from a site of Te, with 3 Mo at 2.42 (×2) and 2.44 Å. A site of Te is empty, and around it Mo–Mo is 3.42 and 3.52 (×2) Å, against 3.51 Å in the perfect sheet. The two sites are 3.52 Å apart, in one plane of atoms.", "largest_moments_μB": ["Mo 1.05", "Mo 0.98", "Mo -0.67", "Mo -0.28", "Mo -0.07", "Mo -0.06", "Mo -0.06"], "Bader_charges_e": ["P -0.64"], "one_electron_levels_in_the_gap_eV": {"HSE06": ["0.18: up, filled, 54% on Mo, 27% on Te, 19% on P", "0.40: up, filled, 69% on Mo, 29% on Te", "0.01: down, filled, 63% on Mo, 28% on Te, 10% on P", "0.13: down, filled, 75% on Mo, 24% on Te", "0.37: down, filled, 58% on Mo, 26% on Te, 16% on P"], "r²SCAN+rVV10 with spin–orbit coupling": ["0.14: filled", "0.27: filled", "0.52: filled"]}, "charge_correction_eV": 2.62, "nearest_atoms": ["P 0.86 -1.49 1.28", "Mo 2.53 -0.57 -0.18", "Mo -0.75 -0.54 -0.25", "Mo 0.91 -3.47 -0.14", "Mo -2.61 2.45 -0.20", "Mo 0.90 2.45 -0.22", "Te -2.44 -1.42 1.66", "Te 2.48 1.38 1.67", "Te 0.85 4.39 1.67", "Te 0.90 -1.57 -2.09", "Te 4.28 -1.53 1.66", "Te -4.24 1.47 1.71", "Te -0.80 -4.49 1.69", "Te -2.56 4.42 1.68", "Te 2.60 -4.51 1.70", "Te -0.85 1.50 -2.00"], "next_states_found": [{"higher_by_eV": {"HSE06": 0.18}, "net_spin_μB": 3, "structure": "One P lies 0.36 Å inwards from a site of Te, with 3 Mo at 2.42 Å. A site of Te is empty, and around it Mo–Mo is 3.71, 3.73 and 3.83 Å, against 3.51 Å in the perfect sheet. The two sites are 3.51 Å apart, in one plane of atoms."}]}], "lowest_neutral_shapes_of_the_search": [{"method": "r²SCAN+rVV10, roughly, in the small cell", "above_the_lowest_eV": 0.0, "net_spin_μB": 1, "structure": "One P lies 0.51 Å inwards and 0.10 Å sideways from a site of Te, with 3 Mo at 2.38 (×2) and 2.41 Å. A site of Te is empty, and around it Mo–Mo is 3.26 (×2) and 3.35 Å, against 3.54 Å in the perfect sheet. The two sites are 3.54 Å apart, in one plane of atoms."}, {"method": "r²SCAN+rVV10, roughly, in the small cell", "above_the_lowest_eV": 0.17, "net_spin_μB": 1, "structure": "One Te lies 0.08 Å along the normal and 1.34 Å sideways from a site of Mo, with 3 Mo at 2.58 (×2) and 2.88 Å. From it, that site's other neighbours are 4 Te at 3.54 (×2) and 3.66 (×2) Å. One Mo lies in the sheet's middle plane, in a hollow, with 2 Mo at 2.66 Å and 7 Te at 2.73 (×4), 2.88 (×2) and 2.90 Å. One P lies 0.28 Å inwards and 0.14 Å sideways from a site of Te, with 3 Mo at 2.34 and 2.48 (×2) Å. A site of Te is empty, and around it Mo–Mo is 2.96 Å, against 3.54 Å in the perfect sheet. A site of Te is empty, and around it Mo–Mo is 2.96 Å, against 3.54 Å in the perfect sheet. Of the host's atoms, these have drawn together: Mo–Mo from 3.54 to 2.96 Å, Mo–Mo from 3.54 to 3.05 Å and Mo–Mo from 3.54 to 3.18 Å."}, {"method": "r²SCAN+rVV10, roughly, in the small cell", "above_the_lowest_eV": 0.32, "net_spin_μB": 1, "structure": "One Mo lies in the sheet's middle plane, in a hollow, with 1 P at 2.48 Å, 2 Mo at 2.60 and 2.72 Å and 6 Te at 2.70, 2.75, 2.77, 2.82 and 2.90 (×2) Å. One Te lies 0.06 Å along the normal and 1.27 Å sideways from a site of Mo, with 3 Mo at 2.58 (×2) and 2.82 Å. From it, that site's other neighbours are 3 Te at 3.46, 3.57 and 3.72 Å. One P lies 0.29 Å inwards and 0.34 Å sideways from a site of Te, with 3 Mo at 2.41 and 2.48 (×2) Å. A site of Te is empty, and around it Mo–Mo is 2.88 Å, against 3.54 Å in the perfect sheet. A site of Te is empty, and around it Mo–Mo is 2.88 Å, against 3.54 Å in the perfect sheet. Of the host's atoms, these have drawn together: Mo–Mo from 3.54 to 2.88 Å, Mo–Mo from 3.54 to 3.14 Å and Mo–Mo from 3.54 to 3.16 Å."}, {"method": "r²SCAN+rVV10, roughly, in the small cell", "above_the_lowest_eV": 0.84, "net_spin_μB": 5, "structure": "One P lies 0.44 Å inwards from a site of Te, with 3 Mo at 2.38 (×2) and 2.39 Å. A site of Te is empty, and around it Mo–Mo is 3.79, 3.87 and 3.96 Å, against 3.54 Å in the perfect sheet. The two sites are 3.54 Å apart, in one plane of atoms."}], "run_times": ["r²SCAN+rVV10 single point in our DFT code (36 atoms): 14 s on 4 vCPUs (AMD EPYC).", "r²SCAN+rVV10 rough relaxations of the search, up to eight in turn, in our DFT code, 23 runs (35 atoms): 108 to 2,437 s each on 4 vCPUs (AMD EPYC 9755, Intel Xeon).", "relaxations with a learned potential, and not DFT (35 atoms): 5 s on one shared H100.", "r²SCAN+rVV10 single point in our DFT code, 6 runs (107 to 108 atoms): 43 to 267 s each on 16 vCPUs (AMD EPYC, AMD EPYC 9755).", "r²SCAN+rVV10 relaxation in our DFT code, 18 runs (107 atoms): 171 to 739 s each on 16 vCPUs (AMD EPYC 9755, Intel Xeon 6975P-C).", "HSE06 single point in our DFT code (108 atoms): 14 s on one H100.", "HSE06 relaxation in our DFT code, 13 runs (107 atoms): 13 to 43 s each on one H100.", "HSE06 search for a lower electronic state in our DFT code, 4 runs (107 atoms): 53 to 97 s each on one H100.", "r²SCAN+rVV10 search for a lower electronic state in our DFT code, 4 runs (107 atoms): 704 to 1,228 s each on 16 vCPUs (AMD EPYC 9755, Intel Xeon 6975P-C).", "screened hybrid single point in our DFT code (108 atoms): 31 s on one H200.", "screened hybrid single point with a search for a lower electronic state in our DFT code, 4 runs (107 atoms): 56 to 155 s each on one H100.", "rev-vdW-DF2 single point in our DFT code (108 atoms): 26 s on 16 vCPUs (AMD EPYC).", "rev-vdW-DF2 relaxation with a search for a lower electronic state in our DFT code, 4 runs (107 atoms): 138 to 529 s each on 16 vCPUs (AMD EPYC 9755).", "r²SCAN+rVV10 spin–orbit single point in our DFT code (108 atoms): 15 s on one H200.", "r²SCAN+rVV10 spin–orbit single point with a search for a lower electronic state in our DFT code, 4 runs (107 atoms): 22 to 59 s each on one H100."]}